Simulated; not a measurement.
{"formula": "Ca3LaPd8", "space_group": "R3m", "property": "relaxed structure and formation energy", "method": {"name": "r²SCAN", "program": "our DFT code", "known_error": "On alloys and other crystals with few anions or none in our tests, it missed measured formation enthalpies by 0.05 eV per atom and volumes by 1.5% on average. Its competing phases and elements may have used any of our builds. Put on one zero, their energies agreed within 0.13 meV per atom in nine of ten, but about one magnetic run in fifty ended in another state."}, "notes": ["A learned potential took the relaxation's first steps, and DFT finished it. No distortion of lower symmetry was looked for, except any that an order of spins or orbitals brings, so the crystal may be unstable against one.", "The hull is built from a list of measured and predicted phases of these elements, in the same method. Most of those were relaxed by a learned potential and then loosely by DFT, which in a few left the potential's cell as it was.", "In our tests the cohesive energies of 22 transition metals missed by 0.4 eV per atom on average, and a compound carries its elements' errors in proportion.", "The states at the Fermi level are averaged over about 0.1 eV.", "A label such as Ca1 counts that element's sites, in the structure's order.", "The formation energy is relative to fcc Ca, double hcp La and fcc Pd (ferromagnetic in r²SCAN, unlike the real metal; the moments lower that metal by about 10 meV per Pd atom).", "Our list of phases has no other structure of this formula, so none was compared."], "values": {"formation_energy_eV_per_atom": -0.748, "energy_above_hull_meV_per_atom": 4, "cohesive_energy_eV_per_atom": 4.33, "band_gap_eV": 0.0, "states_at_fermi_level_per_eV_per_atom": 0.62, "unenhanced_sommerfeld_coefficient_mJ_per_K2_per_mol_of_atoms": 1.46, "density_g_per_cm3": 8.03, "volume_Å3_per_atom": 19.14, "magnetic_order": "none", "dimensions_of_bonding": 3, "is_polar": true, "nearest_neighbours_Å": {"Pd–Pd": 2.72, "Ca–Pd": 3.12, "La–Pd": 3.19}, "neighbours": {"Ca1": "12 Pd (6 at 3.15, 3 at 3.21 and 3 at 3.30 Å), 1 Ca at 3.28 Å and 3 La at 3.39 Å", "Ca2": "12 Pd (3 at 3.17, 3 at 3.19 and 6 at 3.22 Å) and 4 Ca (1 at 3.28 and 3 at 3.30 Å)", "Ca3": "12 Pd (3 at 3.12, 3 at 3.18 and 6 at 3.24 Å), 3 Ca at 3.30 Å and 1 La at 3.41 Å", "La": "12 Pd (6 at 3.19, 3 at 3.20 and 3 at 3.23 Å) and 4 Ca (3 at 3.39 and 1 at 3.41 Å)", "Pd1": "6 Pd (3 at 2.73 and 3 at 2.74 Å), 3 La at 3.20 Å and 3 Ca at 3.21 Å [icosahedron]", "Pd2": "6 Pd (3 at 2.72 and 3 at 2.73 Å) and 6 Ca (3 at 3.18 and 3 at 3.19 Å) [icosahedron]", "Pd3": "6 Pd (2 at 2.72, 3 at 2.73 and 1 at 2.74 Å), 4 Ca (1 at 3.17, 2 at 3.24 and 1 at 3.30 Å) and 2 La at 3.19 Å [icosahedron]", "Pd4": "6 Pd (3 at 2.72 and 3 at 2.73 Å), 5 Ca (1 at 3.12, 2 at 3.15 and 2 at 3.22 Å) and 1 La at 3.23 Å [icosahedron]"}, "lowest_mixture_of_other_formulas": [{"formula": "CaPd2", "space_group": "Fd-3m", "share_of_atoms": 0.75, "formation_energy_eV_per_atom": -0.716, "structure_is_from": "the Materials Project"}, {"formula": "La3Pd5", "space_group": "Fdd2", "share_of_atoms": 0.167, "formation_energy_eV_per_atom": -0.879, "structure_is_by_analogy": true}, {"formula": "LaPd3", "space_group": "Pm-3m", "share_of_atoms": 0.083, "formation_energy_eV_per_atom": -0.82, "structure_is_from": "the Materials Project"}], "energy_above_that_mixture_meV_per_atom": 4}, "structure": {"cell": {"a": 5.45, "c": 26.789}, "sites": [["Ca", "3a", 0, 0, 0], ["Ca", "3a", 0, 0, 0.1224], ["Ca", "3a", 0, 0, 0.4927], ["La", "3a", 0, 0, 0.62], ["Pd", "3a", 0, 0, 0.3088], ["Pd", "3a", 0, 0, 0.8084], ["Pd", "9b", 0.1662, 0.8338, 0.8917], ["Pd", "9b", 0.1667, 0.8333, 0.392]], "relaxed_in": "r²SCAN", "before_relaxation": {"source": "a calculated one from the Alexandria database", "space_group": "R3m", "cell": {"a": 5.509, "c": 26.858}, "sites": [["Ca", "3a", 0, 0, 0], ["Ca", "3a", 0, 0, 0.1229], ["Ca", "3a", 0, 0, 0.4929], ["La", "3a", 0, 0, 0.6206], ["Pd", "3a", 0, 0, 0.3091], ["Pd", "3a", 0, 0, 0.8087], ["Pd", "9b", 0.1661, 0.8339, 0.8923], ["Pd", "9b", 0.1668, 0.8332, 0.392]]}}, "repeats": [{"of": "relaxation and ground state", "report": ["VASP relaxed Ca₃LaPd₈ again in r²SCAN, from our DFT code's structure but with its own starting spins, with VASP's own PAW files and energies of the elements. Our DFT code's values are in brackets.", "It has space group R3m, with a = 5.452 Å (5.450 Å), c = 26.766 Å (26.789 Å), and no atom shifted by more than 0.004 Å within the cell.", "Formation energy: −0.750 eV per atom (−0.748).", "Volume: 19.14 Å³ per atom (19.14).", "Gap: 0.00 eV (0.00)."], "run_times": {"this_calculation": ["The learned potential PET-OMat, finite-difference Hessian to precondition DFT's relaxation (12 atoms): 10 s on 4 vCPUs (Intel Xeon)."]}}], "notes_on_the_results": {"notes": ["The relaxed crystal is itself among the listed phases, one from Alexandria.", "No lower state came from starting with parallel spins."]}, "run_times": {"relaxation_and_ground_state": ["The learned potential PET-MAD, first guess at the structure, which DFT may not use (12 atoms): 14 s on 4 vCPUs (Intel Xeon).", "Our DFT code, r²SCAN single point, 5 runs (12 atoms): from 16 s (49 k-points, spin-polarised) to 44 s (500 k-points) on 4 vCPUs (AMD EPYC), summing to 2.4 min.", "Our DFT code, r²SCAN relaxation (12 atoms, 196 k-points, 5 steps): 16 s on 16 vCPUs (AMD EPYC).", "Our DFT code, r²SCAN single point with band energies (12 atoms, 196 k-points, bands at 98 k-points): 19 s on 16 vCPUs (AMD EPYC).", "Together these used 20 vCPU-minutes."]}}